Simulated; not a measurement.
{"formula": "Nd(HF)(BF4)2F", "space_group": "P2_1/m", "property": "phonon spectrum", "method": {"name": "harmonic phonons by finite displacements in r²SCAN", "program": "Our DFT code for the forces and phonopy 4.13 for the interpolation, with our own scripts for the force constants and sums", "known_error": "In our tests of r²SCAN, 11 of 136 crystals with a measured structure had an imaginary mode, and in 7 crystals whose lowest mode was at 20i to 73i cm⁻¹, VASP's lay within 9 cm⁻¹ of it."}, "notes": ["The force constants are from frozen waves at 8 distinct wavevectors, on a superlattice that is at least 11 Å across.", "The LO–TO splitting is from Born charges and ε∞ found by perturbation theory in our DFT code with r²SCAN.", "The optical frequencies at Γ are without the shift of the longitudinal modes.", "The zone's boundary is listed only where a wave doubles the cell.", "The dispersion's lines are in the reciprocal axes of the conventional cell, and run from Γ up to the wave that doubles the primitive cell. A point with * is interpolated, which is least sure for the lowest branches, and can make a real mode imaginary. At ζ = 0 the longitudinal modes have their shift for that direction.", "A negative frequency is an imaginary one.", "Wavevectors q are in the reciprocal axes of the conventional cell.", "Our tests of these vibrations against measurement had no crystal with a partly filled 4f shell in the core.", "The remaining notes are on the crystal's structure and ground state.", "Nd is calculated as trivalent, with its 4f electrons held in the core, so their moment and levels are left out. Its PAW file is pslibrary's, regenerated with an added f projector that was set by agreement with VASP.", "The gap in r²SCAN is usually too narrow, but the 4f levels that are left out, above all Pr's and Tb's, can really lie inside a wide gap, and make the real one narrower still."], "caution": "Some of these results are doubtful; see the notes after them.", "structure": {"cell": {"a": 7.143, "b": 5.878, "c": 8.719, "beta": 112.97}, "sites": [["Nd", "2e", 0.2345, 0.25, 0.1574], ["B", "2e", 0.4219, 0.25, 0.8108], ["B", "2e", 0.739, 0.25, 0.5495], ["H", "2e", 0.9447, 0.25, 0.3616], ["F", "2a", 0, 0, 0], ["F", "2e", 0.2796, 0.25, 0.8868], ["F", "2e", 0.3298, 0.25, 0.6421], ["F", "2e", 0.5735, 0.25, 0.396], ["F", "2e", 0.9506, 0.25, 0.2532], ["F", "2e", 0.9196, 0.25, 0.524], ["F", "4f", 0.2683, 0.556, 0.3593], ["F", "4f", 0.4516, 0.5557, 0.1317]], "relaxed_in": "r²SCAN", "starting_structure": "a calculated one from the Materials Project"}, "values": {"has_imaginary_modes": true, "most_imaginary_frequency_cm-1": -22, "most_imaginary_at": "q = (1/2, 0, 0)", "highest_frequency_cm-1": 3338, "optical_frequencies_at_gamma_cm-1": [34, 42, 64, 69, 72, 83, 84, 92, 92, 96, 111, 112, 116, 119, 127, 131, 140, 144, 144, 144, 148, 155, 157, 160, 165, 169, 172, 175, 181, 184, 184, 191, 192, 200, 202, 314, 316, 335, 348, 348, 351, 352, 376, 377, 379, 422, 493, 510, 516, 516, 518, 524, 524, 530, 531, 535, 537, 538, 546, 670, 701, 776, 780, 795, 803, 824, 845, 938, 964, 966, 1006, 1010, 1028, 1033, 1046, 1092, 1098, 1177, 1207, 3279, 3285], "highest_longitudinal_frequency_at_gamma_cm-1": 3338, "frequencies_at_zone_boundary_cm-1": {"q = (1/2, 0, 0)": [-22, 49, 51, 61, 62, 64, 68, 76, 77, 79, 84, 95, 98, 103, 107, 108, 109, 125, 128, 130, 134, 146, 146, 147, 152, 155, 160, 168, 169, 171, 176, 176, 183, 192, 194, 205, 218, 225, 312, 318, 335, 347, 348, 351, 352, 372, 378, 387, 422, 507, 512, 518, 519, 520, 524, 529, 530, 531, 531, 536, 540, 543, 670, 701, 778, 780, 797, 801, 824, 862, 939, 966, 970, 1009, 1012, 1025, 1035, 1078, 1091, 1144, 1199, 1204, 3279, 3291], "q = (1/2, 0, 1/2)": [18, 31, 47, 48, 57, 67, 73, 76, 82, 83, 83, 85, 94, 97, 105, 116, 117, 120, 123, 133, 140, 142, 147, 148, 156, 157, 158, 162, 165, 172, 176, 185, 189, 195, 197, 203, 212, 223, 312, 319, 335, 343, 348, 349, 360, 372, 376, 387, 422, 505, 507, 516, 519, 519, 526, 527, 527, 530, 533, 537, 540, 544, 670, 701, 776, 782, 797, 800, 824, 856, 938, 965, 968, 1012, 1020, 1024, 1039, 1081, 1101, 1114, 1205, 1207, 3276, 3317], "q = (0, 0, 1/2)": [19, 41, 43, 47, 53, 54, 69, 72, 78, 81, 84, 87, 98, 109, 116, 116, 118, 130, 130, 131, 133, 134, 150, 155, 157, 160, 166, 166, 168, 173, 181, 183, 187, 188, 189, 203, 209, 215, 315, 315, 335, 342, 348, 351, 360, 376, 376, 376, 422, 504, 514, 516, 518, 518, 524, 526, 527, 531, 534, 537, 544, 551, 670, 701, 778, 781, 795, 802, 824, 847, 937, 966, 967, 1007, 1012, 1026, 1032, 1046, 1101, 1129, 1207, 1233, 3279, 3321], "q = (1/2, 1/2, 1/2)": [36, 36, 50, 50, 68, 68, 73, 73, 88, 88, 92, 92, 110, 110, 119, 119, 121, 121, 125, 125, 135, 135, 139, 139, 150, 150, 167, 167, 177, 177, 182, 182, 190, 190, 191, 191, 205, 205, 313, 313, 342, 342, 348, 348, 367, 367, 377, 377, 464, 464, 511, 511, 518, 518, 525, 525, 530, 530, 536, 536, 546, 546, 696, 696, 778, 778, 797, 797, 831, 831, 957, 957, 998, 998, 1024, 1024, 1069, 1069, 1089, 1089, 1204, 1204, 3284, 3284], "q = (1/2, 1/2, 0)": [39, 39, 47, 47, 64, 64, 74, 74, 83, 83, 94, 94, 101, 101, 113, 113, 122, 122, 131, 131, 135, 135, 147, 147, 153, 153, 159, 159, 172, 172, 178, 178, 195, 195, 196, 196, 212, 212, 312, 312, 342, 342, 349, 349, 366, 366, 377, 377, 463, 463, 512, 512, 518, 518, 525, 525, 530, 530, 534, 534, 546, 546, 695, 695, 778, 778, 797, 797, 830, 830, 964, 964, 988, 988, 1016, 1016, 1064, 1064, 1114, 1114, 1196, 1196, 3281, 3281], "q = (0, 1/2, 0)": [39, 39, 49, 49, 59, 59, 73, 73, 96, 96, 101, 101, 105, 105, 115, 115, 122, 122, 128, 128, 131, 131, 144, 144, 151, 151, 162, 162, 169, 169, 176, 176, 186, 186, 200, 200, 215, 215, 314, 314, 341, 341, 350, 350, 366, 366, 377, 377, 467, 467, 515, 515, 516, 516, 524, 524, 528, 528, 536, 536, 546, 546, 698, 698, 778, 778, 798, 798, 829, 829, 963, 963, 986, 986, 1033, 1033, 1070, 1070, 1105, 1105, 1191, 1191, 3279, 3279], "q = (0, 1/2, 1/2)": [42, 42, 54, 54, 63, 63, 73, 73, 77, 77, 95, 95, 106, 106, 112, 112, 122, 122, 129, 129, 133, 133, 145, 145, 153, 153, 162, 162, 167, 167, 180, 180, 190, 190, 200, 200, 217, 217, 314, 314, 341, 341, 349, 349, 367, 367, 377, 377, 465, 465, 514, 514, 516, 516, 523, 523, 528, 528, 536, 536, 546, 546, 698, 698, 778, 778, 798, 798, 829, 829, 959, 959, 991, 991, 1027, 1027, 1071, 1071, 1088, 1088, 1206, 1206, 3283, 3283]}, "dispersion_cm-1": {"(ζ, 0, 0)": {"ζ = 0": [0, 0, 0, 34, 42, 64, 69, 72, 83, 84, 91, 92, 96, 111, 112, 116, 122, 127, 139, 140, 143, 143, 144, 149, 155, 157, 160, 165, 172, 175, 179, 184, 184, 186, 192, 196, 200, 217, 315, 316, 335, 348, 349, 351, 352, 376, 377, 379, 422, 510, 513, 516, 518, 521, 524, 524, 530, 531, 535, 537, 542, 550, 670, 701, 778, 780, 797, 803, 824, 860, 938, 964, 966, 1010, 1018, 1028, 1033, 1077, 1092, 1147, 1192, 1207, 3279, 3288], "ζ = 1/4*": [9, 31, 35, 51, 52, 61, 68, 77, 80, 81, 85, 95, 99, 103, 108, 110, 119, 126, 127, 139, 142, 144, 149, 151, 151, 155, 160, 167, 171, 172, 178, 180, 182, 185, 195, 201, 212, 221, 313, 317, 335, 348, 348, 351, 352, 372, 378, 383, 422, 508, 514, 515, 518, 521, 524, 527, 530, 531, 534, 536, 541, 546, 670, 701, 778, 780, 797, 802, 824, 861, 939, 966, 966, 1011, 1014, 1027, 1034, 1077, 1091, 1146, 1195, 1206, 3278, 3290], "ζ = 1/2": [-22, 49, 51, 61, 62, 64, 68, 76, 77, 79, 84, 95, 98, 103, 107, 108, 109, 125, 128, 130, 134, 146, 146, 147, 152, 155, 160, 168, 169, 171, 176, 176, 183, 192, 194, 205, 218, 225, 312, 318, 335, 347, 348, 351, 352, 372, 378, 387, 422, 507, 512, 518, 519, 520, 524, 529, 530, 531, 531, 536, 540, 543, 670, 701, 778, 780, 797, 801, 824, 862, 939, 966, 970, 1009, 1012, 1025, 1035, 1078, 1091, 1144, 1199, 1204, 3279, 3291]}, "(0, ζ, 0)": {"ζ = 0": [0, 0, 0, 36, 42, 64, 69, 72, 83, 84, 91, 92, 96, 111, 112, 118, 119, 127, 131, 140, 144, 144, 148, 151, 155, 160, 163, 165, 169, 175, 181, 182, 184, 191, 192, 200, 202, 206, 314, 316, 335, 348, 348, 351, 353, 376, 377, 379, 447, 493, 510, 516, 516, 518, 524, 524, 530, 531, 535, 537, 538, 546, 694, 701, 776, 780, 795, 803, 824, 845, 959, 964, 966, 1006, 1028, 1033, 1046, 1092, 1098, 1115, 1177, 1207, 3279, 3285], "ζ = 1/4*": [28, 38, 41, 47, 49, 64, 71, 75, 78, 82, 97, 99, 102, 102, 109, 117, 117, 123, 134, 137, 143, 144, 148, 151, 151, 153, 158, 162, 169, 173, 179, 180, 182, 191, 195, 199, 203, 217, 314, 315, 337, 344, 349, 350, 358, 375, 377, 377, 453, 484, 511, 516, 516, 518, 523, 525, 529, 529, 536, 536, 540, 548, 695, 701, 777, 780, 796, 801, 825, 838, 958, 966, 973, 999, 1032, 1033, 1054, 1085, 1098, 1113, 1181, 1202, 3278, 3283], "ζ = 1/2": [39, 39, 49, 49, 59, 59, 73, 73, 96, 96, 101, 101, 105, 105, 115, 115, 122, 122, 128, 128, 131, 131, 144, 144, 151, 151, 162, 162, 169, 169, 176, 176, 186, 186, 200, 200, 215, 215, 314, 314, 341, 341, 350, 350, 366, 366, 377, 377, 467, 467, 515, 515, 516, 516, 524, 524, 528, 528, 536, 536, 546, 546, 698, 698, 778, 778, 798, 798, 829, 829, 963, 963, 986, 986, 1033, 1033, 1070, 1070, 1105, 1105, 1191, 1191, 3279, 3279]}, "(0, 0, ζ)": {"ζ = 0": [0, 0, 0, 34, 42, 64, 69, 72, 83, 84, 91, 93, 96, 111, 112, 116, 125, 127, 131, 140, 143, 143, 147, 152, 155, 157, 160, 165, 171, 172, 175, 184, 184, 191, 192, 200, 201, 219, 315, 316, 335, 348, 349, 351, 352, 376, 377, 379, 422, 504, 512, 516, 518, 518, 524, 524, 530, 531, 535, 537, 541, 555, 670, 701, 778, 780, 795, 803, 824, 845, 938, 964, 966, 1010, 1014, 1028, 1033, 1046, 1092, 1132, 1207, 1234, 3279, 3322], "ζ = 1/4*": [26, 31, 33, 41, 41, 56, 56, 75, 83, 83, 88, 97, 98, 111, 111, 117, 119, 125, 129, 134, 138, 141, 151, 155, 156, 157, 163, 167, 168, 173, 179, 183, 185, 187, 191, 202, 206, 217, 315, 316, 335, 344, 348, 351, 357, 376, 376, 377, 422, 504, 513, 516, 518, 519, 524, 524, 529, 531, 534, 537, 542, 553, 670, 701, 778, 780, 795, 803, 824, 846, 938, 965, 966, 1010, 1011, 1027, 1032, 1046, 1096, 1131, 1207, 1233, 3279, 3321], "ζ = 1/2": [19, 41, 43, 47, 53, 54, 69, 72, 78, 81, 84, 87, 98, 109, 116, 116, 118, 130, 130, 131, 133, 134, 150, 155, 157, 160, 166, 166, 168, 173, 181, 183, 187, 188, 189, 203, 209, 215, 315, 315, 335, 342, 348, 351, 360, 376, 376, 376, 422, 504, 514, 516, 518, 518, 524, 526, 527, 531, 534, 537, 544, 551, 670, 701, 778, 781, 795, 802, 824, 847, 937, 966, 967, 1007, 1012, 1026, 1032, 1046, 1101, 1129, 1207, 1233, 3279, 3321]}}, "density_of_states": {"bin_width_cm-1": 200, "percent_of_modes": [42, 15, 17, 7, 7, 9, 2, 0, 0, 0, 0, 0, 0, 0, 0, 0, 2], "percent_imaginary": 0.1}, "mean_frequency_cm-1": null, "zero_point_energy_meV_per_atom": null, "vibrational_entropy_J_per_K_mol_atoms": null, "isochoric_heat_capacity_J_per_K_mol_atoms": null}, "ground_state": {"method": "r²SCAN", "program": "our DFT code", "energy_above_hull_meV_per_atom": 0, "magnetic_order_without_4f_moments": "none"}, "notes_on_the_results": {"notes": ["There are imaginary modes at 1 of the 8 wavevectors that were calculated. The lowest calculated mode is 22i cm⁻¹ at q = (1/2, 0, 0). It has 99% of its kinetic energy on F. F moves furthest. So the crystal would probably distort at 0 K, unless zero-point motion prevents it. Heat can make such a structure stable, which harmonic phonons can't show.", "The sums over the modes don't count as values, since they need every mode to be real. With every imaginary mode taken as a real one of the same size, the sums over the zone give a mean frequency of 488 cm⁻¹, a zero-point energy of 90.8 meV per atom, and at 298 K an entropy of 21.8 and a heat capacity of 17.2 J/(K·mol of atoms). The lowest gap in the spectrum runs from 240 to 312 cm⁻¹."]}, "run_times": {"this_property": ["Our DFT code, r²SCAN single point (28 atoms, 48 k-points): 33 s on 4 vCPUs (AMD EPYC).", "Our DFT code, r²SCAN single point, 219 runs: from 9 s (28 atoms, 48 k-points) to 63 s (56 atoms, 24 k-points) on 16 vCPUs, summing to 1.8 h.", "Our DFT code, r²SCAN DFPT permittivity and Born charges with their ground state (28 atoms, 30 k-points): 1.7 min on 16 vCPUs (AMD EPYC).", "phonopy, phonon spectrum and thermal properties from given force constants (28 atoms): 24 s on 4 vCPUs (Intel Xeon).", "phonopy, phonon density of states from given force constants (28 atoms): 6 s on 4 vCPUs (Intel Xeon).", "phonopy, phonon dispersion from given force constants (28 atoms): 2 s on 4 vCPUs (Intel Xeon).", "Together these used 30 vCPU-hours."]}}